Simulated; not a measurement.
{"formula": "SrAg2O4", "space_group": "I4_1/a", "property": "orbital make-up of the electronic states", "method": {"name": "r²SCAN, with Löwdin's projections of the states", "program": "our DFT code", "known_error": "In our tests on 61 crystals, our DFT code and VASP agreed within 0.05 eV on a centre and 1 point on a share nine times in ten, but another choice of orbitals often changes a share by 10 to 60% of itself, and typically moves a centre by 0.1 eV, or by 0.3 for an early metal's d and 0.7 for a metal's p."}, "notes": ["Our DFT code projects the states on free atoms' orbitals, made orthogonal by Löwdin's method, and our own script averages over energy, so counts and shares are approximate.", "A shell's centre is the mean energy of the middle 80% of its filled states, over all its element's atoms, and its marks are the means around their 10% and 90% points. Its count includes its share of the bonds, so a formally empty shell has one too.", "What a shell has below the lowest energy that is counted, as in the 2s bands of N, O and F, is left out, so its count can be short.", "Energies are from the valence-band top, and states are counted down to −12 eV. A shell may have gaps between its marks, so its centre is a mean and needn't be a level. Weight in a distant band can pull a mark far out, and the centre too.", "The shares of the highest filled and the lowest empty state are means over any states that are degenerate with them. Those within 0.3 eV can differ, since a flatter band nearby can outweigh that state.", "The rest of the states lies in shells that aren't named, such as most elements' outer s, or in no orbital, as between the atoms. Most metals' empty p shells aren't projected on, so their neighbours' counts and shares take in part of that weight.", "The empty d shell of Sr is projected on for the shares, and not for the counts.", "The d shell of Sr is wide enough to take in part of the neighbours' states, so its weight in the filled states can be too high.", "The remaining notes are on the crystal's structure and ground state.", "In our tests on oxides and fluorides of Cu or Ag that is beyond divalent, the gap in r²SCAN was typically 45 to 65% narrower than HSE06's, which may itself be too wide."], "values": {"filled_shells": {"Ag 4d": {"electrons_per_atom": 9.0, "centre_eV": -4.01, "lower_mark_eV": -5.7, "upper_mark_eV": -1.2}, "O 2p": {"electrons_per_atom": 5.0, "centre_eV": -2.03, "lower_mark_eV": -5.4, "upper_mark_eV": -0.3}}, "shares_within_0.3_eV_of_the_valence_band_top_percent": {"O 2p": 78, "Ag 4d": 18, "Sr 4d": 2, "the rest": 2}, "shares_within_0.3_eV_of_the_conduction_band_bottom_percent": {"O 2p": 56, "Ag 4d": 35, "Sr 4d": 3, "the rest": 6}, "shares_of_the_highest_filled_state_percent": {"O 2p": 79, "Ag 4d": 18, "Sr 4d": 1, "the rest": 2}, "shares_of_the_lowest_empty_state_percent": {"O 2p": 54, "Ag 4d": 36, "Sr 4d": 4, "the rest": 6}}, "structure": {"origin_choice": 2, "cell": {"a": 6.143, "c": 10.2}, "sites": [["Ag", "8c", 0, 0, 0], ["Sr", "4b", 0, 0.25, 0.625], ["O", "16f", 0.1436, 0.0315, 0.8248]], "relaxed_in": "r²SCAN", "starting_structure": "a calculated one from the Open Quantum Materials Database"}, "ground_state": {"method": "r²SCAN", "program": "our DFT code", "energy_above_hull_meV_per_atom": 0, "magnetic_order": "none"}, "run_times": {"this_property": ["Our DFT code, r²SCAN single point with density of states, 2 runs (14 atoms, 5×5×5 k-mesh, 11×11×11 k-mesh for the density of states): 16 to 17 s each on 16 vCPUs (AMD EPYC).", "Of these, the runs added for the analysis of the shells (methods run: r²SCAN) used 4.3 vCPU-minutes.", "Of these, the runs added for the analysis of the band edges (methods run: r²SCAN) used 4.5 vCPU-minutes.", "A calculation may also rest on runs that weren't added for it."]}}